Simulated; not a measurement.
{"formula": "RbCeAlS4", "space_group": "P2_1/m", "property": "effective masses", "method": {"name": "r²SCAN+rVV10 without spin–orbit coupling or phonons, as the bare bands' conductivity masses, averaged over each edge's carriers at 300 K", "program": "The DFT code and BoltzTraP2 26.3.1"}, "notes": ["A carrier's mass is the harmonic mean over directions.", "The distance to the next band is the least at one k-point, among the states within 0.1 eV of the edge.", "A density-of-states mass gives the effective density of states at 300 K, and can lie under the conductivity mass where a band isn't parabolic.", "Values are capped at 50 mₑ. A heavier mass is only rough, and the interpolation's noise can make it far too light.", "The remaining notes are on the crystal's structure and ground state.", "r²SCAN leaves the 4f electron of trivalent Ce at the Fermi level, which can make an insulator a metal. A partly filled 4f shell has several states in r²SCAN, and a calculation can end in one that is up to 0.1 eV per atom above the lowest."], "caution": "Some of these results are doubtful; see the notes after them.", "structure": {"cell": {"a": 6.51, "b": 6.545, "c": 8.964, "beta": 108.82}, "sites": [["Rb", "2e", 0.24, 0.25, 0.4423], ["Ce", "2e", 0.2668, 0.25, 0.9461], ["Al", "2e", 0.7236, 0.25, 0.8289], ["S", "2e", 0.9239, 0.25, 0.6719], ["S", "2e", 0.9433, 0.25, 0.0777], ["S", "4f", 0.4866, 0.5077, 0.797]], "relaxed_in": "r²SCAN+rVV10", "starting_structure": "a calculated one from the Alexandria database"}, "values": {"electron_mass_mₑ": 38, "electron_masses_by_direction_mₑ": {"along a": 20, "along b": 38, "normal to the ab plane": "over 50"}, "electron_density_of_states_mass_mₑ": 24, "effective_density_of_conduction_states_at_300_K_per_cm3": 3e+21, "conduction_bottom_at": "Γ", "distance_to_the_next_conduction_band_eV": 0.0, "hole_mass_mₑ": 0.67, "hole_masses_by_direction_mₑ": {"along b": 0.27, "along a": 1.5, "normal to the ab plane": 18}, "hole_density_of_states_mass_mₑ": 1.4, "effective_density_of_valence_states_at_300_K_per_cm3": 4.2e+19, "valence_top_at": "Γ", "distance_to_the_next_valence_band_eV": 0.48}, "ground_state": {"method": "r²SCAN+rVV10", "program": "dft", "energy_above_hull_meV_per_atom": 71, "magnetic_order": "none"}, "notes_on_the_results": {"notes": ["Electrons, whose edge lies at Γ: 19.5 mₑ along a, 37.7 along b and 2300 normal to the ab plane, with a harmonic mean of 38.4. Their density-of-states mass, with all bands and valleys, is 24.0 mₑ. At the edge's own wavevector, the next band lies 0.07 eV higher. Among the states within 0.1 eV of the edge, that vertical distance falls to zero.", "The gap of these bands, 0.58 eV, is well under HSE06's with spin–orbit coupling, 1.28, so a light band's mass is probably too light.", "The conduction band may be cerium's 4f, which r²SCAN misplaces.", "The remaining notes are on the crystal's structure and ground state.", "At its size, the gap in r²SCAN+rVV10 is typically 20 to 40% too narrow, by our tests, and can be under half the real one.", "Its Ce comes out tetravalent, with no moment, which is doubtful in a compound without N, O, F or Cl: in our tests Ce was trivalent in all 30 such compounds that had a gap and a measured structure, though most of their formulas ask for that. So the real crystal, if it exists, may have moments on Ce, and then a narrower gap or none, whatever the method's usual error."], "on_the_method": {"known_error": "We have no test on bands as narrow as its electrons', whose masses depend strongly on the functional, and whose real carriers often hop as small polarons."}}, "run_times": {"this_property": ["r²SCAN+rVV10 single point with band energies, 6 runs (14 atoms, 72 k-points): from 11 s (bands at 53 k-points) to 37 s (bands at 320 k-points) on 16 vCPUs, summing to 1.9 min.", "BoltzTraP2, band interpolation and Boltzmann transport (14 atoms, 16 bands, 726 irreducible k-points): 49 s on 4 vCPUs (AMD EPYC).", "Together these used 34 vCPU-minutes."]}}